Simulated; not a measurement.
{"formula": "NiVTe4", "space_group": "C2/m", "property": "altermagnetism and spin splitting", "method": {"name": "r²SCAN+rVV10", "program": "dft", "known_error": "Its classing of a given order agreed with a second analysis for all 137 antiferromagnets in our tests, so it is as sure as the calculated order and structure."}, "notes": ["The values leave out spin–orbit coupling.", "The remaining notes are on the crystal's structure and ground state.", "r²SCAN+rVV10 can give a metal moments that are too large, or that the real one lacks, and can choose the wrong order."], "values": {"is_altermagnet": false, "largest_spin_moment_within_a_sphere_μB": 1.75}, "structure": {"cell": {"a": 13.456, "b": 3.717, "c": 6.79, "beta": 117.93}, "sites": [["Ni", "2a", 0, 0, 0], ["V", "2d", 0, 0.5, 0.5], ["Te", "4i", 0.1263, 0, 0.8005], ["Te", "4i", 0.3815, 0, 0.7316]], "relaxed_in": "r²SCAN+rVV10", "starting_structure": "a calculated one from the Alexandria database"}, "ground_state": {"method": "r²SCAN+rVV10", "program": "dft", "energy_above_hull_meV_per_atom": 96, "magnetic_order": "antiferromagnetic"}, "notes_on_the_results": {"notes": ["In the calculated order, spins are parallel out to 3.72 Å, and opposed in all of the V–V pairs at 6.79 Å and in all at 6.98 Å. The real crystal's pattern can be another.", "It isn't an altermagnet, since a translation takes one spin's atoms to the other's, which makes the two spins' bands the same at every k-point. None of the orders that were searched is one."]}}